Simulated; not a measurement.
{"formula": "In4SiS4", "space_group": "Cc", "property": "point defect", "of": {"defect": "Si vacancy"}, "method": {"name": "r²SCAN+rVV10 supercell at one k-point, searched from several starting structures in PBEsol, corrected for its size, and set against HSE06's band edges", "program": "VASP 6.6.1, with our DFT code for the band edges and the permittivity, and pydefect 0.10.1 for the correction"}, "notes": ["Charges from +2 to −4 were calculated, in a supercell of 54 atoms whose images lie 10.8 Å apart. There, at one mean-value k-point, away from Γ, VASP relaxed 45 defect structures with PBEsol, and then, with r²SCAN+rVV10, the best at each charge that the defect held. A relaxation stops, often at its first step in the second functional, once it is predicted to gain under 4 meV more in the first or 8 meV in the second, and that gain is counted. One that runs out of steps may have up to 50 meV left. The size correction (after Kumagai and Oba) uses a static permittivity of 29 to 41 by axis.", "Only the nearest neighbours are listed, so longer bonds may be left out."], "caution": "Some of these results are doubtful; see the notes after them.", "values": {"stable_charges": null, "transition_levels": null, "formation_energy_with_fermi_level_at_valence_band_top_eV": null, "formation_energy_with_fermi_level_in_mid_gap_eV": null}, "structure": {"cell": {"a": 13.619, "b": 10.829, "c": 6.843, "beta": 115.15}, "sites": [["In", "4a", 0, 0.1101, 0], ["In", "4a", 0.1755, 0.3877, 0.2787], ["In", "4a", 0.0449, 0.3902, 0.5886], ["In", "4a", 0.2329, 0.1072, 0.4587], ["Si", "4a", 0.3114, 0.2576, 0.9741], ["S", "4a", 0.1522, 0.19, 0.7898], ["S", "4a", 0.3097, 0.4426, 0.0816], ["S", "4a", 0.4018, 0.2462, 0.7841], ["S", "4a", 0.3974, 0.1483, 0.2538]], "relaxed_in": "r²SCAN+rVV10", "starting_structure": "a guess, made by putting other elements into another crystal's structure, and relaxing or resizing it with learned potentials"}, "ground_state": {"method": "r²SCAN+rVV10", "program": "our DFT code", "energy_above_hull_meV_per_atom": 93, "magnetic_order": "none"}, "notes_on_the_results": {"notes": ["The band edges are HSE06's, by our DFT code, 1.2 eV apart. Aligned by the mean electrostatic potential, HSE06's valence-band top lies 0.09 eV below r²SCAN+rVV10's, and its conduction-band bottom 0.14 eV above r²SCAN+rVV10's, whose gap is 0.98 eV with the supercell's settings. Unless it is said below, a deep level stays put while those edges move, so its depth changes by that edge's shift.", "The defect's levels aren't settled, since at a charge of 0, −2 and −3 the whole cell rearranged. Started from the same rearrangement, the perfect supercell gains nothing that matters in PBEsol, so the rearrangement is the defect's own, and reaches too far for this cell.", "The study goes on without counting those runs of the defect, so none of the numbers below is settled. That leaves no calculated state at a charge of −3, though one there may be stable. It may lie far lower, so any formation energy below may be far too high, and any charge beyond those that were calculated is a guess. As the Fermi level rises through the gap, the defect's charge goes from 0 to −4. (0/−4) isn't settled: at a charge of −3, a state that holds its hole may be missing. Whatever that state's energy, the charges −2 and −4 cross 0.18 eV above the valence-band top and 1.03 eV below the conduction-band bottom. The charge of 0 may not be stable at all, since the state at a charge of −3 may lie lower.", "At a charge of −4, one In atom nearby moves 1.3 Å towards the site, and then has 4 S at 2.74 to 3.33 Å, while one other In atom moves 0.8 Å towards the site. At a charge of 0, one S atom nearby moves 2.1 Å, and then has 1 S at 2.08 Å.", "Formation energy, not settled: 1.26 eV with the Fermi level in mid-gap (2.57 eV at the valence-band top and −1.15 eV at the conduction-band bottom), under the conditions of growth that favour the defect most, with a chemical potential, counted from the element at 0 K, of 0.00 eV for Si, in equilibrium with elemental Si. Where the energy is below zero, the defect would form until it had moved the Fermi level. These energies put the crystal 93 meV per atom above its competing phases of other formulas, so it is taken as level with them, which narrows the chemical potentials' range or fixes them.", "At a charge of 0 the defect can capture an electron from the conduction-band bottom, which frees 0.70 eV. Its luminescence isn't settled, since its levels aren't, so these numbers are only for information. The atoms then move, by 8.1 amu^½ Å in mass-weighted distance, and give 0.23 eV to phonons, so the emission peaks at 0.47 eV. Of that relaxation, 0.09 eV is the correction for the cell's size, mostly for the ions' polarisation beyond it. The motion and its forces are only those within the cell. By the forces that set off that motion, the phonons' mean energy is 19 meV, and so the Huang–Rhys factor is 12. That makes the band 0.15 eV wide at half its height in the cold, and 0.26 eV at 300 K. The two states' parabolas cross 0.24 eV up, which is the classical barrier to capture without light. Any error in HSE06's gap passes into these energies. This capture is at the level (0/−1), 0.51 eV above the valence-band top and 0.70 eV below the conduction-band bottom. That isn't among the levels above, since the state at a charge of −1 misses being stable by 0.23 eV where it comes nearest. In that state, with one unpaired electron and 49% of the atoms' spin on four In, one S atom nearby moves 2.0 Å, and then has 1 S at 2.09 Å.", "At a charge of +2, +1, 0, −2, −3 and −4 at least one starting structure didn't settle, or rearranged the whole cell, and is left out. At the higher charges, the vacancy's holes can bond the anions around it in many ways. So further starting structures brought those anions together, or moved one towards the empty site. The most promising new structures, if any, were also relaxed in r²SCAN+rVV10, and count where it finds them clearly lower. A still lower one isn't ruled out.", "These further numbers aren't settled. States at a charge of 0, −2 and −3 aren't counted, since the whole cell rearranged. If they are counted, then by r²SCAN+rVV10's own states, at +2, +1, 0, −1, −2, −3 and −4, (0/−2) lies 0.03 eV above the valence-band top, (−2/−3) lies 0.45 eV above the valence-band top, (−3/−4) lies 0.59 eV above the valence-band top and the uncounted state at a charge of 0 misses being stable by 0.17 eV. A carrier in a wide orbital is counted from its band edge there, and moves with it from r²SCAN to HSE06. The energy of so spread a hole depends on the cell. At its one k-point, the perfect crystal's highest filled level lies 0.27 eV below the valence-band top.", "The remaining notes are on the crystal's structure and ground state.", "The crystal's relaxation moved far from the starting structure.", "At its size, the gap in r²SCAN+rVV10 is typically 20 to 40% too narrow, by our tests, and can be under half the real one."], "on_the_method": {"known_error": "This sort of defect wasn't checked systematically, but donors' levels deeper than 0.1 eV were 0.4 eV from measured ones on average, and anion vacancies' 0.6 eV; formation energies were 0.5 eV off for Schottky and Frenkel pairs, nearly all in halides, and a like calculation of neutral oxygen vacancies was 0.8 eV off."}}, "run_times": {"this_property": ["Our DFT code, r²SCAN single point (18 atoms, 24 k-points): 30 s on 4 vCPUs (AMD EPYC).", "Our DFT code, r²SCAN single point (18 atoms, 96 k-points): 18 s on 16 vCPUs (AMD EPYC).", "Our DFT code, r²SCAN single point with band energies, 3 runs (18 atoms, 24 k-points): from 14 s (bands at 23 k-points) to 23 s (bands at 67 k-points) on 16 vCPUs (AMD EPYC), summing to 56 s.", "Our DFT code, r²SCAN single point with band energies (18 atoms, 24 k-points, bands at 15 k-points): 46 s on 4 vCPUs (AMD EPYC).", "Our DFT code, HSE06 single point with band energies (18 atoms, 36 k-points, bands at 4 k-points): 3.4 min on 32 vCPUs (Intel Xeon).", "Our DFT code, r²SCAN single point with band energies (18 atoms, 45 k-points, bands at 4 k-points): 34 s on 4 vCPUs (Intel Xeon).", "Our DFT code, r²SCAN DFPT Γ-point phonons, permittivity and Born charges with their ground state (18 atoms, 60 k-points, further k-points of its own for the field's response): 4.9 min on 16 vCPUs (Intel Xeon).", "Our DFT code, r²SCAN DFPT Γ-point phonons with their ground state (18 atoms, 196 k-points): 9.6 min on 16 vCPUs (Intel Xeon).", "pydefect, finite-size charge corrections, 43 runs: 1 to 3 s each on 4 vCPUs, summing to 79 s.", "Its runs, timed or not, include those on the perfect crystal, and any on an element, but not those behind its hull of competing phases."]}}